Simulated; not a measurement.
{"material": "amorphous Ti₅₃Hf₃₈Nb₉ oxide", "family": "optical oxide films and glasses", "design": {"base": "Ti", "second": "Nb", "second_percent": 9, "third": "Hf", "third_percent": 38, "fourth": null, "fourth_percent": 0}, "nominal_atomic_percent": {"Hf": 12.48, "Nb": 2.96, "O": 67.16, "Ti": 17.41}, "method": "One cell of this glass, which learned potentials quenched from the melt and DFT then relaxed. One cell's values scatter about the glass's. Springs kept the hot anions from pairing. So fast a quench leaves more disorder than a real glass has, and the composition may really crystallise or unmix. VASP then calculated the cells in r²SCAN+rVV10 at one k-point, without spin. A cell counts as relaxed if no force is over 0.15 eV/Å. A learned potential proposes how the ions follow a strain or a field, and directions in which it slides are pinned. That can leave one cell's modulus a fifth too high. The moduli are Voigt's averages, an upper bound. Neighbours are counted within 1.32 times the cation's usual distance to its three nearest anions, and their means are over the cations. The mean bond length averages each kind of bond's median. The formation energy is from the elements' crystals and molecules, whose runs had their own cutoff and k-meshes, with no correction. The electrons' responses are plain r²SCAN's. The spectrum is of independent electrons on a finer mesh, with the empty bands raised by HSE06's shift. Tauc's line is fitted where α is 30,000 to 200,000 per cm, and no gap is given where it ends well below the cells' lowest transitions. The index is at 633 nm, from ε∞ in a finite field, with that spectrum's dispersion.", "check_against_measurements": {"summary": "Against measurements on dense films and bulk glasses of oxides and oxynitrides, this method's mean error, and its root-mean-square error in a change, were: density 1% low and 5% (45 cases); Young's modulus 18% low and 21% (29 cases); index 1% high and 3% (34 cases); dielectric constant κ 3% low and 37% (76 cases); Tauc gap 13% low and 23% (31 cases, and 1 with no value). Over amorphous materials of all sorts, they were 1% high and 2% for 50 bond lengths, and 1% high and 13% for 53 coordination numbers. No formation energy or thermal conductivity was compared.", "properties": {"density": {"bar": "met", "least_change_taken_as_resolved": "12%"}, "Young's modulus": {"bar": "missed, with an error in a change of 21% (23% among films), against a bar of 11% and 64% for predicting no change", "least_change_taken_as_resolved": "26%"}, "refractive index": {"bar": "missed, with an error in a change of 4.1% among films, against a bar of 3.5% and 19% for predicting no change", "least_change_taken_as_resolved": "7%"}, "dielectric constant κ": {"bar": "missed, with an error in a change of 37% (45% among films), against a bar of 15% and 90% for predicting no change", "least_change_taken_as_resolved": "57%"}, "Tauc gap": {"bar": "missed, with an error in a change of 23%, against a bar of 9% and 39% for predicting no change", "least_change_taken_as_resolved": "26%"}, "mean bond length": {"bar": "missed, with an error in a change of 2.7% among films, against a bar of 2% and 22% for predicting no change", "least_change_taken_as_resolved": "4%"}, "mean coordination number": {"bar": "missed, with an error in a change of 13% (15% among films), against a bar of 10% and 69% for predicting no change", "least_change_taken_as_resolved": "17%"}}}, "atoms_in_the_cell": {"Hf": 13, "Nb": 2, "O": 67, "Ti": 18}, "density_g_per_cm3": 6.348, "youngs_modulus_gpa": 116.945, "mean_coordination": 6.061, "mean_bond_length_angstrom": 2.017, "formation_energy_ev_per_atom": -3.431, "static_dielectric_constant": 25.562, "refractive_index": 2.283, "tauc_gap_ev": 4.163, "bulk_modulus_gpa": 120.715, "shear_modulus_gpa": 43.684, "electronic_dielectric_constant": 4.959, "hse06_gap_between_levels_at_gamma_ev": 4.092, "failures": [], "structure_from_the_learned_potential": {"cubic_cell_side_angstrom": 10.507, "positions_angstrom": {"Hf": [[8.914, 8.337, 1.473], [7.849, 7.804, 8.536], [2.792, 3.5, 6.873], [3.358, 0.122, 5.685], [6.287, 2.426, 6.102], [7.094, 3.365, 9.059], [1.985, 1.722, 2.284], [1.002, 2.277, 9.331], [9.354, 10.392, 6.885], [6.18, 7.178, 3.389], [9.824, 3.956, 1.414], [10.007, 3.686, 6.202], [7.025, 10.187, 4.215]], "Nb": [[1.388, 8.774, 9.513], [9.068, 0.528, 10.297]], "O": [[1.745, 0.263, 9.64], [4.716, 6.514, 6.976], [0.708, 0.247, 3.017], [6.303, 5.755, 1.937], [4.604, 1.944, 10.175], [5.143, 6.8, 9.872], [3.138, 0.152, 1.35], [5.308, 2.548, 1.921], [5.558, 10.321, 9.886], [4.941, 9.727, 4.702], [6.032, 1.508, 4.343], [7.487, 1.895, 10.466], [9.885, 1.177, 8.569], [7.94, 3.477, 5.479], [8.267, 4.648, 10.414], [4.099, 2.206, 5.933], [1.451, 3.079, 5.382], [9.669, 7.014, 9.12], [0.246, 2.678, 2.996], [0.917, 3.457, 7.718], [8.932, 8.236, 6.891], [9.636, 6.334, 1.429], [5.566, 3.977, 4.444], [1.633, 7.292, 8.359], [0.257, 4.258, 10.02], [6.637, 1.712, 8.011], [2.266, 2.766, 0.481], [3.466, 5.444, 0.801], [5.76, 3.945, 7.463], [8.217, 3.71, 2.493], [2.933, 3.353, 3.164], [8.776, 3.682, 8.029], [1.736, 7.524, 0.634], [4.519, 8.024, 1.925], [8.09, 9.95, 8.724], [3.378, 0.977, 3.693], [7.894, 10.156, 0.899], [7.507, 8.59, 2.836], [10.172, 1.913, 0.556], [3.344, 8.581, 6.249], [7.293, 0.278, 6.22], [4.55, 7.003, 4.545], [2.58, 5.277, 5.732], [8.326, 0.977, 3.234], [2.581, 8.935, 3.761], [6.752, 8.253, 5.13], [9.49, 9.88, 4.832], [10.301, 4.821, 4.572], [0.352, 9.322, 7.935], [3.461, 4.558, 8.718], [10.504, 8.191, 2.829], [5.653, 4.35, 10.138], [7.121, 5.903, 8.537], [3.304, 8.876, 9.724], [7.588, 6.026, 4.184], [9.713, 1.669, 5.836], [4.38, 0.113, 7.617], [0.919, 7.726, 5.546], [2.018, 6.361, 3.553], [10.188, 9.42, 0.146], [7.567, 7.574, 0.109], [1.405, 10.494, 5.632], [2.806, 1.975, 8.337], [5.696, 10.468, 2.317], [6.131, 8.574, 7.686], [0.968, 4.822, 2.12], [10.131, 5.611, 7.133]], "Ti": [[2.744, 7.029, 5.139], [1.472, 4.468, 4.03], [0.857, 6.694, 2.054], [9.864, 1.214, 3.974], [3.639, 0.51, 9.377], [3.751, 7.306, 0.445], [3.944, 9.8, 2.689], [6.205, 10.39, 8.173], [9.613, 5.142, 8.948], [7.361, 4.331, 3.922], [3.744, 3.896, 10.447], [5.155, 5.531, 8.299], [6.758, 5.877, 0.251], [0.135, 7.414, 7.204], [5.182, 8.134, 6.062], [0.805, 9.269, 4.296], [4.646, 2.619, 3.58], [5.964, 1.095, 0.85]]}}, "structure_relaxed_by_dft": {"cubic_cell_side_angstrom": 10.511, "positions_angstrom": {"Hf": [[8.914, 8.34, 1.468], [7.838, 7.815, 8.534], [2.777, 3.495, 6.869], [3.358, 0.114, 5.661], [6.278, 2.419, 6.109], [7.098, 3.375, 9.06], [1.991, 1.722, 2.285], [0.992, 2.274, 9.332], [9.351, 10.399, 6.894], [6.188, 7.178, 3.39], [9.835, 3.949, 1.406], [9.994, 3.686, 6.204], [7.017, 10.188, 4.217]], "Nb": [[1.379, 8.781, 9.524], [9.054, 0.532, 10.297]], "O": [[1.746, 0.261, 9.615], [4.738, 6.504, 6.94], [0.714, 0.248, 3.03], [6.309, 5.757, 1.94], [4.608, 1.948, 10.222], [5.151, 6.804, 9.862], [3.14, 0.156, 1.349], [5.373, 2.536, 1.941], [5.555, 10.338, 9.897], [4.948, 9.713, 4.686], [6.007, 1.491, 4.36], [7.495, 1.899, 10.468], [9.876, 1.177, 8.574], [7.951, 3.446, 5.483], [8.26, 4.642, 10.429], [4.087, 2.201, 5.947], [1.439, 3.084, 5.368], [9.67, 7.027, 9.122], [0.252, 2.676, 2.985], [0.91, 3.422, 7.704], [8.934, 8.233, 6.889], [9.639, 6.339, 1.426], [5.58, 3.964, 4.46], [1.648, 7.312, 8.362], [0.251, 4.259, 10.006], [6.626, 1.718, 8.022], [2.253, 2.759, 0.483], [3.457, 5.434, 0.766], [5.797, 3.957, 7.453], [8.239, 3.734, 2.504], [2.942, 3.352, 3.147], [8.778, 3.696, 8.027], [1.736, 7.526, 0.639], [4.516, 8.028, 1.918], [8.079, 9.95, 8.735], [3.383, 0.978, 3.69], [7.889, 10.16, 0.908], [7.52, 8.585, 2.839], [10.171, 1.921, 0.55], [3.355, 8.581, 6.248], [7.301, 0.288, 6.226], [4.542, 7.002, 4.526], [2.582, 5.275, 5.745], [8.322, 0.984, 3.255], [2.589, 8.96, 3.787], [6.757, 8.258, 5.129], [9.509, 9.875, 4.844], [10.298, 4.834, 4.574], [0.325, 9.322, 7.959], [3.471, 4.583, 8.679], [10.504, 8.205, 2.823], [5.642, 4.356, 10.121], [7.127, 5.905, 8.542], [3.307, 8.872, 9.754], [7.57, 6.024, 4.22], [9.738, 1.661, 5.839], [4.37, 0.123, 7.625], [0.926, 7.731, 5.555], [2.01, 6.369, 3.561], [10.187, 9.429, 0.145], [7.578, 7.566, 0.101], [1.405, 10.495, 5.645], [2.837, 2.024, 8.393], [5.703, 10.452, 2.323], [6.133, 8.591, 7.675], [0.967, 4.826, 2.12], [10.159, 5.606, 7.151]], "Ti": [[2.751, 7.02, 5.139], [1.463, 4.468, 4.028], [0.851, 6.696, 2.055], [9.876, 1.22, 3.975], [3.646, 0.531, 9.402], [3.756, 7.318, 0.427], [3.944, 9.791, 2.692], [6.191, 10.405, 8.176], [9.615, 5.159, 8.949], [7.373, 4.326, 3.941], [3.725, 3.898, 10.412], [5.164, 5.535, 8.283], [6.757, 5.878, 0.252], [0.137, 7.423, 7.21], [5.188, 8.126, 6.06], [0.786, 9.261, 4.309], [4.654, 2.624, 3.574], [5.992, 1.075, 0.87]]}}, "run_times": ["melt and quench on the learned potential PET-MAD-S 1.6 (with VASP's single points, to correct its pressure), 6 runs (100 to 101 atoms): 6,224 to 7,401 s each on 4 vCPUs (AMD EPYC).", "r²SCAN+rVV10 relaxation in VASP, 6 runs (100 to 101 atoms): 482 to 2,370 s each on 16 vCPUs (AMD EPYC, Intel Xeon).", "r²SCAN response to a field in VASP, 4 runs (100 to 101 atoms): 1,368 to 3,143 s each on 16 vCPUs (AMD EPYC, Intel Xeon).", "r²SCAN+rVV10 force constants in VASP, 4 runs (100 to 101 atoms): 667 to 1,943 s each on 16 vCPUs (AMD EPYC, Intel Xeon).", "r²SCAN+rVV10 elastic constants in VASP, 6 runs (100 to 101 atoms): 1,203 to 2,489 s each on 16 vCPUs (AMD EPYC, Intel Xeon).", "HSE06 levels in VASP, 4 runs (100 to 101 atoms): 212 to 459 s each on 16 vCPUs (AMD EPYC, Intel Xeon).", "r²SCAN optical spectrum in VASP, 4 runs (100 to 101 atoms): 584 to 1,548 s each on 16 vCPUs (AMD EPYC, Intel Xeon)."]}